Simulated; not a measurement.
{"title": "The residual resistivity of TiSi2 (C49) with Si on sites of Ti, 3.0 for each 100 of all its sites, which is 9% of its Ti sites", "composition, at.%": {"Ti": 30.3, "Si": 69.7}, "the perfect crystal": "TiSi2 (C49), Cmcm (63)", "series": ["The residual resistivity of TiSi2 (C49) with Si on sites of Ti", "The residual resistivity of TiSi2 (C49) with defects, about 3 for each 100 of all the crystal's sites", "The residual resistivity of silicides with Si on sites of the other element, about 3 for each 100 of all the crystal's sites"], "method": "The Kubo–Greenwood formula, summed by our own script on the levels and velocities of plane-wave PAW DFT in VASP 6.6.1, in r²SCAN, PBEsol and LDA, all on structures that PBEsol relaxed at 400 eV on 2×2×2 k-points. Each method has one self-consistent run on each cell, on 8 other inequivalent k-points, at 400 eV, with a Gaussian smearing of 0.1 eV and the PBE PAW datasets Si and Ti_pv. The runs have no spin, and no moments were tried. A periodic cell conducts perfectly by itself, so each one's conductivity, as a mean over directions, was summed with an added scattering rate η of 0.1 to 0.5 eV (a Lorentzian's half width), and fitted to 1/(ρ + aη) + cη. The result is the cells' mean ρ, and the extrapolation is our own. The atoms are at rest, so it leaves out phonons, as well as grain boundaries, surfaces, spin–orbit coupling and localisation beyond the cell.", "structures found by": "Three supercells of different shapes each had 66 Ti and 132 Si sites. In each, 6 random Ti atoms were replaced by Si. Each cell was shaken and relaxed on the learned potential PET-MAD, and PBEsol then relaxed its atoms and its cell. The disorder is frozen in, and wasn't annealed. We didn't calculate whether the crystal would hold so much, or would hold it in this form, so a real film may instead have other defects, clusters or a second phase.", "our tests": "We compared about 680 of our results with about 3 defects for each 100 sites, in PBEsol, with the dilute limit by another method and program, which they needn't match exactly. In hosts with ample carriers, about 530 defects with no spin gave a median of 0.99 times that limit, with four fifths between 0.78 and 1.22 times, and all between 0.3 and 2.5. Another 70 weak scatterers, whose limit is under 5 µΩ·cm, gave 0.8 to 2.3 times, and 34 that were run with spin 0.2 to 1.9. In semimetals and other hosts with few carriers, 46 gave 0.1 to 3.3 times. That leaves out the cases that we call unresolved and ten whose guests lay in another place, and no larger amount was compared. The functionals share these errors, so their spread is no bound on them.", "lab check": "This method narrowly passed its lab check on crystals. r²SCAN (or PBEsol, for three with moments) was off by a factor of 1.32 on average, where our limit for passing is 1.35, against the measured residual resistivities of 21 crystals with 2 to 26% of vacancies or solutes. It gave 0.6 to 1.3 times the measured value, but 3.5 times for one nitride whose perfect crystal is unstable. It put in the right order all ten pairs that differ only in amount, and whose measured values differ by over 20%. None had interstitials or exchanged atoms, and none was of NiAl, TiN, Ru, Mo, Rh or Ir.", "doubts": ["Some of these results are doubtful; see the notes after them."], "results": {"r²SCAN": {"the same for the perfect crystal, which should give zero, µΩ·cm": 7.4, "states at the Fermi level, per eV and atom": 0.28, "the perfect crystal's states there": 0.24}}, "the methods' range, as % of their mean": 3, "the resistivity over the number of defects for each 100 of all the sites, µΩ·cm": {"r²SCAN": 29}, "each element's rough share of the states at the Fermi level within the atoms' spheres, in r²SCAN, %": {"Ti": 79, "Si": 21}, "the first cell": {"vectors, Å": [[1.772, -6.696, -10.671], [14.184, 0.004, 3.556], [-0.005, -13.394, 7.115]], "atoms, Å": [["Si", 2.96, -14.63, -1.88], ["Si", 3.62, -7.58, -8.0], ["Si", 3.54, -19.25, -2.64], ["Si", 3.53, -16.86, -0.89], ["Si", 1.8, -3.33, 0.87], ["Si", 3.57, -7.49, -4.47], ["Si", 3.57, -5.84, -6.24], ["Si", 3.56, -3.35, -4.45], ["Si", 3.57, -10.06, -6.23], ["Si", 3.44, -7.58, -0.83], ["Si", 3.58, -5.95, -2.64], ["Si", 3.58, -3.33, -0.89], ["Si", 3.57, -10.04, -2.72], ["Si", 3.66, -7.42, 2.68], ["Si", 3.55, -5.87, 0.86], ["Si", 5.33, -10.02, -8.01], ["Si", 3.61, -10.06, 0.87], ["Si", 5.18, -14.32, -4.38], ["Si", 5.34, -12.63, -6.17], ["Si", 5.34, -10.04, -4.46], ["Si", 3.59, -10.06, 4.45], ["Si", 5.29, -14.26, -0.97], ["Si", 5.33, -12.63, -2.73], ["Si", 5.35, -10.02, -0.93], ["Si", 5.32, -16.66, -2.68], ["Si", 5.33, -14.2, 2.65], ["Si", 5.35, -12.63, 0.84], ["Si", 5.34, -10.02, 2.66], ["Si", 5.34, -16.75, 0.89], ["Si", 5.34, -14.19, 6.22], ["Si", 5.34, -12.6, 4.45], ["Si", 5.33, -10.04, 6.23], ["Si", 5.33, -3.35, -2.68], ["Si", 7.1, -7.48, -8.02], ["Si", 5.33, -12.56, 7.99], ["Si", 7.1, -16.72, -0.91], ["Si", 5.33, -3.34, 0.88], ["Si", 7.1, -7.49, -4.44], ["Si", 7.11, -5.89, -6.22], ["Si", 7.1, -16.73, 2.66], ["Si", 7.1, -10.04, -6.23], ["Si", 7.1, -7.48, -0.91], ["Si", 7.11, -5.88, -2.67], ["Si", 7.09, -3.34, -0.9], ["Si", 7.1, -10.04, -2.69], ["Si", 7.09, -7.49, 2.66], ["Si", 7.09, -5.89, 0.88], ["Si", 7.09, -3.33, 2.66], ["Si", 7.09, -10.06, 0.86], ["Si", 8.87, -14.18, -4.46], ["Si", 7.1, -5.89, 4.44], ["Si", 8.87, -10.03, -4.45], ["Si", 7.1, -10.05, 4.44], ["Si", 8.86, -14.2, -0.9], ["Si", 8.88, -12.59, -2.67], ["Si", 8.86, -10.04, -0.9], ["Si", 8.87, -16.74, -2.67], ["Si", 8.86, -14.19, 2.64], ["Si", 8.85, -12.58, 0.86], ["Si", 8.85, -10.03, 2.65], ["Si", 8.86, -16.74, 0.88], ["Si", 8.85, -14.19, 6.22], ["Si", 8.85, -12.59, 4.43], ["Si", 8.85, -10.02, 6.22], ["Si", 8.87, -3.35, -2.68], ["Si", 10.61, -7.49, -8.0], ["Si", 8.85, -12.59, 8.01], ["Si", 10.63, -16.73, -0.9], ["Si", 8.85, -3.35, 0.88], ["Si", 10.64, -7.5, -4.45], ["Si", 10.63, -5.88, -6.23], ["Si", 10.62, -16.72, 2.65], ["Si", 10.62, -10.04, -6.23], ["Si", 10.64, -7.51, -0.89], ["Si", 10.63, -5.9, -2.67], ["Si", 10.63, -3.34, -0.88], ["Si", 10.64, -10.05, -2.67], ["Si", 10.62, -7.5, 2.64], ["Si", 10.62, -5.88, 0.89], ["Si", 10.6, -3.34, 2.67], ["Si", 10.63, -10.04, 0.86], ["Si", 10.64, -7.52, 6.24], ["Si", 10.61, -5.92, 4.45], ["Si", 12.38, -10.02, -4.47], ["Si", 10.61, -10.05, 4.43], ["Si", 12.42, -14.15, -0.92], ["Si", 12.53, -12.53, -2.74], ["Si", 12.42, -10.04, -0.89], ["Si", 12.4, -16.73, -2.67], ["Si", 12.45, -14.27, 2.69], ["Si", 12.39, -12.62, 0.91], ["Si", 12.36, -10.03, 2.64], ["Si", 12.39, -16.73, 0.87], ["Si", 12.24, -14.05, 6.33], ["Si", 12.28, -12.61, 4.38], ["Si", 12.38, -10.06, 6.19], ["Si", 12.37, -16.77, 4.46], ["Si", 12.4, -0.65, 2.63], ["Si", 12.52, -12.37, 7.94], ["Si", 14.17, -16.71, -0.9], ["Si", 12.37, -3.33, 0.92], ["Si", 14.22, -11.78, -4.82], ["Si", 14.13, -7.52, -4.48], ["Si", 14.22, -19.14, 0.93], ["Si", 14.19, -16.83, 2.64], ["Si", 12.41, -3.19, 4.34], ["Si", 14.02, -14.99, 5.2], ["Si", 14.18, -7.52, -0.91], ["Si", 14.19, -5.87, -2.68], ["Si", 14.19, -3.56, -0.73], ["Si", 14.18, -10.13, -2.69], ["Si", 14.31, -7.59, 2.73], ["Si", 14.17, -5.98, 0.92], ["Si", 14.2, -3.31, 2.65], ["Si", 14.19, -10.03, 0.87], ["Si", 14.18, -11.9, 5.59], ["Si", 14.12, -7.43, 6.2], ["Si", 14.24, -5.92, 4.41], ["Si", 1.83, -10.01, -8.03], ["Si", 14.18, -9.86, 4.32], ["Si", 1.9, -14.22, -4.42], ["Si", 1.69, -12.56, -6.26], ["Si", 1.78, -10.05, -4.46], ["Si", 14.18, -10.11, 7.99], ["Si", 1.8, -5.8, -7.94], ["Si", 1.01, -14.5, -0.32], ["Si", 1.79, -12.63, -2.61], ["Si", 1.81, -9.95, -0.93], ["Si", 1.78, -16.83, -2.66], ["Si", 1.86, -8.24, 1.4], ["Si", 1.85, -14.11, 2.68], ["Si", 1.92, -12.61, 0.78], ["Si", 1.8, -10.25, 2.73], ["Si", 1.77, -16.86, 0.88], ["Si", 1.8, -14.12, 6.2], ["Si", 1.73, -12.48, 4.39], ["Si", 3.57, -16.61, -4.43], ["Si", 1.83, -3.34, -2.65], ["Ti", 1.81, -5.29, 2.69], ["Ti", 3.55, -12.03, -4.47], ["Ti", 3.53, -14.8, 0.84], ["Ti", 3.62, -11.97, -0.94], ["Ti", 3.58, -14.76, 4.45], ["Ti", 3.64, -12.04, 2.66], ["Ti", 3.57, -1.36, 0.87], ["Ti", 3.56, -12.01, 6.23], ["Ti", 5.36, -8.06, -6.23], ["Ti", 5.36, -18.7, -0.91], ["Ti", 5.33, -8.05, -2.68], ["Ti", 5.35, -5.33, -4.43], ["Ti", 5.36, -8.06, 0.86], ["Ti", 5.34, -5.31, -0.89], ["Ti", 5.34, -8.06, 4.46], ["Ti", 5.33, -5.31, 2.66], ["Ti", 7.11, -14.76, -2.69], ["Ti", 7.13, -12.0, -4.45], ["Ti", 7.09, -14.76, 0.88], ["Ti", 7.1, -12.02, -0.92], ["Ti", 7.1, -14.77, 4.43], ["Ti", 7.09, -12.02, 2.65], ["Ti", 7.09, -1.36, 0.88], ["Ti", 7.1, -12.02, 6.22], ["Ti", 8.86, -8.05, -6.23], ["Ti", 8.86, -18.71, -0.89], ["Ti", 8.87, -8.06, -2.67], ["Ti", 8.87, -5.32, -4.45], ["Ti", 8.85, -8.06, 0.87], ["Ti", 8.86, -5.32, -0.89], ["Ti", 8.86, -8.07, 4.44], ["Ti", 8.85, -5.32, 2.66], ["Ti", 10.61, -14.76, -2.67], ["Ti", 10.63, -12.01, -4.44], ["Ti", 10.63, -14.75, 0.87], ["Ti", 10.65, -12.03, -0.9], ["Ti", 10.6, -14.77, 4.43], ["Ti", 10.58, -12.0, 2.63], ["Ti", 10.58, -1.38, 0.91], ["Ti", 10.58, -12.0, 6.23], ["Ti", 12.38, -8.04, -6.26], ["Ti", 12.4, -18.71, -0.9], ["Ti", 12.41, -8.08, -2.68], ["Ti", 12.38, -5.31, -4.44], ["Ti", 12.41, -8.05, 0.88], ["Ti", 12.38, -5.35, -0.87], ["Ti", 12.36, -8.07, 4.39], ["Ti", 12.39, -5.29, 2.69], ["Ti", 14.2, -14.79, -2.67], ["Ti", 14.2, -14.78, 0.89], ["Ti", 14.19, -12.03, -0.85], ["Ti", 14.17, -11.96, 2.67], ["Ti", 14.18, -14.75, 7.98], ["Ti", 1.79, -8.0, -9.81], ["Ti", 0.03, -11.98, 6.22], ["Ti", 1.77, -8.07, -6.25], ["Ti", 1.79, -8.06, -2.72], ["Ti", 1.8, -5.36, -4.4], ["Ti", 1.79, -5.3, -0.92], ["Ti", 1.79, -8.11, 4.35]]}, "notes_on_the_results": {"doubts": ["The perfect crystal should give zero, but gives 8.8 µΩ·cm in PBEsol and 9.2 µΩ·cm in LDA, as the fit can take low transitions between a crystal's own bands for scattering. This value may be too high by about as much.", "In the relaxation up to 4 of a cell's atoms on sites moved by over 0.6 Å, so many of its defects may have changed their form, and the name says only how they began."]}, "run_times": ["relaxations with the learned potential PET-MAD, and not DFT, 4 runs (198 atoms): 38 to 121 s each on 4 vCPUs (AMD EPYC).", "PBEsol relaxation, in VASP, 10 runs (198 atoms): 1,140 to 4,335 s each on 32 vCPUs (AMD EPYC, Intel Xeon).", "r²SCAN single point with optical matrix elements, in VASP, 6 runs (198 atoms): 1,467 to 8,761 s each on 32 vCPUs (AMD EPYC, Intel Xeon).", "PBEsol single point with optical matrix elements, in VASP, 6 runs (198 atoms): 1,127 to 3,019 s each on 32 vCPUs (AMD EPYC, Intel Xeon).", "LDA single point with optical matrix elements, in VASP, 6 runs (198 atoms): 1,025 to 2,034 s each on 32 vCPUs (AMD EPYC, Intel Xeon)."]}